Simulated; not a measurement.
{"formula": "CaAl2Br8", "space_group": "C2/c", "property": "orbital make-up of the electronic states", "method": {"name": "r²SCAN+rVV10, with Löwdin's projections of the states", "program": "our DFT code", "known_error": "In our tests on 61 crystals, our DFT code and VASP agreed within 0.05 eV on a centre and 1 point on a share nine times in ten, but another choice of orbitals often changes a share by 10 to 60% of itself, and typically moves a centre by 0.1 eV, or by 0.3 for an early metal's d and 0.7 for a metal's p."}, "notes": ["Our DFT code projects the states on free atoms' orbitals, made orthogonal by Löwdin's method, and our own script averages over energy, so counts and shares are approximate.", "A shell's centre is the mean energy of the middle 80% of its filled states, over all its element's atoms, and its marks are the means around their 10% and 90% points. Its count includes its share of the bonds, so a formally empty shell has one too.", "Energies are from the valence-band top, and states are counted down to −17 eV. A shell may have gaps between its marks, so its centre is a mean and needn't be a level. Weight in a distant band can pull a mark far out, and the centre too.", "The shares of the highest filled and the lowest empty state are means over any states that are degenerate with them. Those within 0.3 eV can differ, since a flatter band nearby can outweigh that state.", "The empty d shell of Ca is projected on for the shares, and not for the counts.", "The d shell of Ca is wide enough to take in part of the neighbours' states, so its weight in the filled states can be too high.", "These states are calculated without spin–orbit coupling, which would split Br 4p.", "The remaining notes are on the crystal's structure and ground state.", "The gap of a halide in r²SCAN+rVV10 is typically 25 to 35% too narrow, by our tests."], "caution": "Some of these results are doubtful; see the notes after them.", "values": {"filled_shells": {"Al 3p": {"electrons_per_atom": 1.6, "centre_eV": null, "lower_mark_eV": null, "upper_mark_eV": -1.9}, "Br 4p": {"electrons_per_atom": 5.4, "centre_eV": -1.46, "lower_mark_eV": -3.3, "upper_mark_eV": -0.2}}, "shares_within_0.3_eV_of_the_valence_band_top_percent": {"Br 4p": 98, "Al 3p": 1, "Ca 3d": 1, "the rest": 1}, "shares_within_0.3_eV_of_the_conduction_band_bottom_percent": {"Ca 3d": 17, "Br 4p": 16, "Al 3p": 4, "the rest": 63}, "shares_of_the_highest_filled_state_percent": {"Br 4p": 98, "Ca 3d": 1, "the rest": 1}, "shares_of_the_lowest_empty_state_percent": {"Br 4p": 15, "Ca 3d": 11, "Al 3p": 3, "the rest": 71}}, "structure": {"cell": {"a": 18.543, "b": 8.13, "c": 12.748, "beta": 132.35}, "sites": [["Ca", "4e", 0, -0.0253, 0.25], ["Al", "8f", 0.0923, 0.266, 0.5336], ["Br", "8f", 0.0691, 0.2354, 0.1793], ["Br", "8f", 0.0986, 0.2743, 0.723], ["Br", "8f", 0.1641, 0.4956, 0.5403], ["Br", "8f", 0.1694, 0.029, 0.5464]], "relaxed_in": "r²SCAN+rVV10", "starting_structure": "a calculated one from the Alexandria database"}, "ground_state": {"method": "r²SCAN+rVV10", "program": "our DFT code", "energy_above_hull_meV_per_atom": 0, "magnetic_order": "none"}, "notes_on_the_results": {"notes": ["Part of Al 3p lies far down, among the s bands, which pull its lower mark down to −13.9 eV, and can pull its centre too, which comes out at −6.38 eV, so neither is given as a value.", "The rest of the states lies in shells that aren't named, such as most elements' outer s, or in no orbital, as between the atoms. At the conduction-band bottom it is so large that the named shells are a poor description. Most metals' empty p shells aren't projected on, so their neighbours' counts and shares take in part of that weight.", "The remaining notes are on the crystal's structure and ground state.", "The crystal's relaxation moved far from the starting structure."]}, "run_times": {"this_property": ["Our DFT code, r²SCAN+rVV10 single point with density of states, 2 runs (22 atoms, 4×4×4 k-mesh, 8×8×8 k-mesh for the density of states): 2.0 min each on 16 vCPUs (Intel Xeon).", "Of these, the runs added for the analysis of the shells (methods run: r²SCAN+rVV10) used 33 vCPU-minutes.", "Of these, the runs added for the analysis of the band edges (methods run: r²SCAN+rVV10) used 33 vCPU-minutes.", "A calculation may also rest on runs that weren't added for it."]}}